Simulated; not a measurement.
{"formula": "La2Co2Ge", "space_group": "C2/c", "property": "altermagnetism and spin splitting", "method": {"name": "r²SCAN", "program": "The DFT code and BoltzTraP2 26.3.1", "known_error": "Its classing of a given order agreed with a second analysis for all 137 antiferromagnets in our tests, and r²SCAN overstated the largest splitting by 40% in the one metal that we set against photoemission (Yang et al., arXiv:2405.12575)."}, "notes": ["The remaining notes are on the crystal's structure and ground state.", "r²SCAN puts the magnetic metals Cr, Fe and Co too low in energy beside many of their compounds, so one that has been made can seem unstable, most of all where that element is among its competing phases.", "r²SCAN can give a metal moments that are too large, or that the real one lacks, and can choose the wrong order."], "caution": "Some of these results are doubtful; see the notes after them.", "values": {"is_altermagnet": true, "largest_spin_moment_within_a_sphere_μB": 1.28, "wave_type": "d", "mean_splitting_in_the_top_1_eV_of_filled_states_eV": 0.073, "mean_splitting_in_the_bottom_1_eV_of_empty_states_eV": 0.1, "largest_splitting_in_those_filled_states_eV": 0.57, "largest_spin_polarisation_of_a_current_percent": 16, "is_clearly_below_other_sorts_of_order": false, "best_other_order_less_best_altermagnet_meV_per_magnetic_atom": 0.5}, "structure": {"cell": {"a": 9.377, "b": 5.709, "c": 7.897, "beta": 103.97}, "sites": [["La", "8f", 0.1461, 0.1438, 0.147], ["Co", "8f", 0.1473, 0.3618, 0.4992], ["Ge", "4e", 0, 0.6288, 0.25]], "relaxed_in": "r²SCAN", "starting_structure": "a calculated one from the Alexandria database"}, "ground_state": {"method": "r²SCAN", "program": "dft", "energy_above_hull_meV_per_atom": 198, "magnetic_order": "antiferromagnetic"}, "notes_on_the_results": {"notes": ["In the calculated order, spins are parallel out to 3.18 Å, and opposed in all of the Co–Co pairs at 4.23 Å and in all at 4.25 Å. The real crystal's pattern can be another.", "It is an altermagnet, of d-wave type. No translation or inversion takes one spin's atoms to the other's, but a twofold rotation does. So the two spins' bands are split, with a sign that changes across two surfaces through Γ. Of the orders that were searched, the best that isn't an altermagnet lies within 4 meV per Co of it, which is too close to rank. That compares the best order of each sort on the structure and k-points of the search's rougher runs, and so leaves out what each gains by relaxing. An order that alternates from cell to cell is no altermagnet. For each of the 5 distinct ways to double the cell, the one that is most like this order was also run, with no atom moved from this order's own relaxed structure. The lowest of those, which alternates across the (100) planes, lies 4.6 meV per Co higher. The energy that is given for the best other order counts the lowest of the doubled cells too.", "The splittings leave out spin–orbit coupling, and are between each band and the same band of the other spin at its k-point. A mean splitting is over a mesh of 1,009 k-points that is skewed to keep off the planes where symmetry allows no splitting. The largest splitting found in the top 1 eV of the filled states is 0.57 eV, between −0.06 and +0.51 eV from the Fermi level, at a point near k = (0.39, 0.38, 0.37). Bands are paired in order of energy, which understates a splitting where they cross. By BoltzTraP2, at 300 K and with one relaxation time for both spins, a current is polarised by up to 16%, one way roughly along [1 3 2] and the other way roughly along [1 −3 2]. Here k is in the reciprocal axes of the conventional cell."]}, "run_times": {"this_property": ["r²SCAN single point with band energies (10 atoms, 486 k-points, bands at 504 k-points, spin-polarised): 2.3 min on 16 vCPUs (Intel Xeon).", "BoltzTraP2, band interpolation and Boltzmann transport for one spin (10 atoms, 8 bands, 506 irreducible k-points): 3 s on 16 vCPUs (AMD EPYC).", "r²SCAN single point, 6 runs (spin-polarised): from 25 s to 2.5 min (both of those: 20 atoms, 120 k-points) on 16 vCPUs, summing to 6.2 min.", "Together these used 2.3 vCPU-hours."]}}